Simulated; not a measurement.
{"title": "Ge₂H₆(g) + Cl* → GeH₃* + GeH₃Cl(g), at a surface Ge atom on Cl-covered Ge(001)-2×1", "sort": "exchange with a surface group", "process": "epitaxy on Ge from the vapour, or its doping, pretreatment or contamination", "equation": "Ge₂H₆(g) + Cl* → GeH₃* + GeH₃Cl(g)", "surface": "Cl-covered Ge(001)-2×1: rows of dimers, eight to a cell. Each dangling bond bears Cl. The site is a surface Ge atom. In the equation, * marks a group on the surface.", "molecules": ["digermane"], "series": [{"series": "exchange with a surface group, as the reaction changes (crystal: Ge; face: (001)-2×1; cover of the other sites: Cl; at a surface Ge atom)", "what_changes": "the reaction", "here": "Ge₂H₆(g) + Cl* → GeH₃* + GeH₃Cl(g)"}, {"series": "exchange with a surface group, as the crystal changes (reaction: Ge₂H₆(g) + Cl* → GeH₃* + GeH₃Cl(g); face: (001)-2×1; cover of the other sites: Cl)", "what_changes": "the crystal", "here": "Ge, at a surface Ge atom"}, {"series": "exchange with a surface group, as the face changes (reaction: Ge₂H₆(g) + Cl* → GeH₃* + GeH₃Cl(g); crystal: Ge; cover of the other sites: Cl; at a surface Ge atom)", "what_changes": "the face", "here": "(001)-2×1"}, {"series": "exchange with a surface group, as the site's atoms change (reaction: Ge₂H₆(g) + Cl* → GeH₃* + GeH₃Cl(g); crystal: Ge; face: (001)-2×1; cover of the other sites: Cl)", "what_changes": "the site's atoms", "here": "at a surface Ge atom"}], "method": {"slab": "The slab has 7 atomic layers, and was built at the bulk's r²SCAN+rVV10 lattice constants. Its lowest two layers are held, as is the underside's ending of H. The top's reconstruction and cover were chosen, and weren't tested against others. For this record DFT relaxed all but the 64 held atoms of the slab's 160 (Ge₁₁₂H₃₂Cl₁₆), in a periodic cell of 16.00 by 16.00 Å at 90° (2.56 nm²) that is 27.5 Å high.", "dft": "Plane-wave PAW DFT in our DFT code, with a cutoff of 510 eV (around which the plane waves fade out), the single k-point (0.25, 0.25), Gaussian smearing of 0.02 eV and a dipole correction. Each gas is one molecule in a box, at the same cutoff. Structures were converged on r²SCAN+rVV10's own forces, to 0.03 eV/Å unless a doubt says otherwise, by our optimiser, in which a learned potential only chooses the next point. Each energy is then a single point with a search for lower electronic states, magnetic ones included. The values in HSE06-D3(BJ), rev-vdW-DF2, RPBE and ωB97M-V are such single points on r²SCAN+rVV10's structures, and not those methods' own minima or saddles. RPBE has no dispersion term, so can put a state that dispersion binds, as it does a large adsorbed molecule, far too high.", "search": "Paths were searched with the potential PET-MAD (PET-MAD-S 1.6, learned from r²SCAN without spin), with D3(BJ) added. From 1 choice of reacting atoms it relaxed 112 poses with the bonds half made, tried to climb from 20 of them to saddles, and drove the bonds from 10 other starts, and found 8 paths, repeats included. One of the lowest paths was then tried in DFT. Each saddle has a negative curvature in DFT, and was followed down on both sides. A lower path, or another reaction altogether, may exist. Any barrier between the gas and the path's start wasn't searched for in DFT.", "zero_point_terms": "They are harmonic, from the vibrations of 13 atoms at and around the reacting bonds, with all the others held. Each is for r²SCAN+rVV10's own states, and needn't suit a method whose value is between others.", "warnings": "The optimiser's points go through the program's interface for dynamics, which can warn of a trajectory's energy whenever the search jumps to an unrelated structure. A real change of electronic state at a given structure shows against its single point, and is then listed as a doubt."}, "known_errors": ["This sort of step hasn't been checked against measurements. Where 17 of our saddles' energies from the gas were set against experiments, mostly for small molecules on silicon and metals, r²SCAN+rVV10 was off by 0.38 eV on average (70% of their mean size), and too low in 16. On the same structures the error was 0.30 eV (55%) in rev-vdW-DF2, 0.28 eV (51%) in RPBE.", "In 94 random steps of this kind, a second search with two to four times the tries found a path more than 0.1 eV lower, or one with no barrier, in 6, where barriers averaged 1.0 eV. Six slower ones hadn't ended, and neither search can find a mechanism that wasn't among its routes.", "On our structures, mostly of non-metals, VASP's single points repeated 133 of r²SCAN+rVV10's barriers to 0.008 eV on average (1% of their mean size), and 159 reaction energies to 0.012 eV (1%). A finer k-mesh moved such values by under 0.01 eV on average (under 1%), and by 0.17 eV at most.", "Energies are electronic ones, extrapolated to no smearing, with no zero-point, thermal or entropy terms and no spin–orbit coupling. They hold for this slab and coverage, and the slab's size wasn't varied for this case."], "doubts": ["Some of these results are doubtful; see the notes after them."], "reacting_bonds": {"site_and_mechanism": "the two bonds swap partners", "bonds_to_form": ["Ge161–Ge11", "Ge162–Cl159"], "bonds_to_break": ["Ge161–Ge162", "Ge11–Cl159"]}, "outcome": "One saddle was found on the path.", "values": [{"quantity": "barrier, for a later part of the step", "definition": "The energy of the saddle less that of the adsorbed complex. The path itself starts 0.97 eV above the latter, and no barrier between those two was calculated.", "eV": {"r²SCAN+rVV10": 1.94, "HSE06-D3(BJ)": 1.93, "rev-vdW-DF2": 1.78, "RPBE": 2.62, "ωB97M-V": 1.98}, "agreement": "The slab's 4 methods with dispersion span 0.20 eV, or 10% of r²SCAN+rVV10's value.", "zero_point_term_to_add_eV": {"r²SCAN+rVV10": -0.04}}, {"quantity": "saddle's energy from the gas, for a later part of the step", "definition": "The energy of the saddle less that of the reactants apart. It's negative where the saddle lies below the gas's level.", "eV": {"r²SCAN+rVV10": 1.7, "HSE06-D3(BJ)": 1.61, "rev-vdW-DF2": 1.55, "RPBE": 2.77, "ωB97M-V": 1.7}, "agreement": "The slab's 4 methods with dispersion agree on the sign, and span 0.15 eV, or 9% of r²SCAN+rVV10's value. RPBE, without dispersion, has the same sign as r²SCAN+rVV10.", "zero_point_term_to_add_eV": {"r²SCAN+rVV10": -0.02}}, {"quantity": "reverse barrier, for a part of the step", "definition": "The energy of the saddle less that of the path's end.", "eV": {"r²SCAN+rVV10": 2.25, "HSE06-D3(BJ)": 2.29, "rev-vdW-DF2": 2.0, "RPBE": 2.07, "ωB97M-V": 2.51}, "agreement": "The slab's 4 methods with dispersion span 0.51 eV, or 23% of r²SCAN+rVV10's value.", "zero_point_term_to_add_eV": {"r²SCAN+rVV10": -0.09}}, {"quantity": "largest rise", "definition": "Each method's own largest rise from one state to a later one, between the reactants and the products, among the states that it calculated. In r²SCAN+rVV10 it's from the adsorbed complex to the saddle.", "eV": {"r²SCAN+rVV10": 1.94, "HSE06-D3(BJ)": 1.93, "rev-vdW-DF2": 1.78, "RPBE": 2.77, "ωB97M-V": 1.98}, "agreement": "The slab's 4 methods with dispersion span 0.20 eV, or 10% of r²SCAN+rVV10's value.", "zero_point_term_to_add_eV": {"r²SCAN+rVV10": -0.04}}, {"quantity": "adsorption energy", "definition": "The energy of the adsorbed complex less that of the reactants apart. It's negative where the gas binds, before it reacts. Only places near the reacting sites were searched.", "eV": {"r²SCAN+rVV10": -0.24, "HSE06-D3(BJ)": -0.32, "rev-vdW-DF2": -0.22, "RPBE": 0.15, "ωB97M-V": -0.28}, "agreement": "The slab's 4 methods with dispersion agree on the sign, and span 0.10 eV, or 42% of r²SCAN+rVV10's value. RPBE, without dispersion, has the opposite sign to r²SCAN+rVV10.", "zero_point_term_to_add_eV": {"r²SCAN+rVV10": 0.02}}, {"quantity": "reaction energy", "definition": "The energy of the products apart less that of the reactants apart. It's negative where the step releases energy. The surface after was relaxed from this path's end, and may not be in its lowest form.", "eV": {"r²SCAN+rVV10": -0.35, "HSE06-D3(BJ)": -0.44, "rev-vdW-DF2": -0.35, "RPBE": -0.19, "ωB97M-V": -0.45}, "agreement": "The slab's 4 methods with dispersion agree on the sign, and span 0.10 eV, or 29% of r²SCAN+rVV10's value. RPBE, without dispersion, has the same sign as r²SCAN+rVV10.", "zero_point_term_to_add_eV": {"r²SCAN+rVV10": 0.02}}, {"quantity": "reaction energy before anything leaves", "definition": "The energy of the path's end less that of the reactants apart.", "eV": {"r²SCAN+rVV10": -0.55, "HSE06-D3(BJ)": -0.68, "rev-vdW-DF2": -0.44, "RPBE": 0.7, "ωB97M-V": -0.8}, "agreement": "The slab's 4 methods with dispersion agree on the sign, and span 0.36 eV, or 65% of r²SCAN+rVV10's value. RPBE, without dispersion, has the opposite sign to r²SCAN+rVV10.", "zero_point_term_to_add_eV": {"r²SCAN+rVV10": 0.07}}, {"quantity": "desorption energy of what leaves", "definition": "The energy of the products apart less that of the path's end. It includes the surface's relaxation afterwards, and no barrier to it was searched for.", "eV": {"r²SCAN+rVV10": 0.19, "HSE06-D3(BJ)": 0.24, "rev-vdW-DF2": 0.1, "RPBE": -0.89, "ωB97M-V": 0.35}, "agreement": "The slab's 4 methods with dispersion agree on the sign, and span 0.25 eV, or 132% of r²SCAN+rVV10's value. RPBE, without dispersion, has the opposite sign to r²SCAN+rVV10.", "zero_point_term_to_add_eV": {"r²SCAN+rVV10": -0.05}}], "notes": ["No rate is given, since the barrier or the vibrations that were calculated don't support one."], "states": {"about": "All of these are r²SCAN+rVV10's, unless a key names another method. An atom's number is its place in the cell, and a bonded neighbour is any atom within about 1.3 times the sum of the covalent radii, which at a saddle can be a mere contact. Energies count from the surface before the step, with any arriving gas far away. An imaginary wavenumber is from DFT's curvature along a direction that the optimiser's model gave, so its size is a lower limit. Stiff vibrations are the harmonic ones above 1300 cm⁻¹, of the atoms around the reacting bonds alone. Bader's charges are left out where their basins were doubtful, and on a slab with covalent bonds between like atoms, where their signs can mislead. Löwdin's are on another scale, and are too positive by the electrons that their orbitals miss, as their mean shows. A slab's gap and edges are those of the whole thin slab at its k-points, surface states and underside included, so they aren't the material's own. Those points omit Γ, so they can overstate even the slab's gap, and serve only to compare states. Where a molecule has no bound empty level, its LUMO is a state of its box. The dipole is the whole cell's, and is positive where its positive end is on top.", "in_order": [{"state": "the surface before the step", "is": "a minimum", "lengths_Å": {"Ge11–Cl159": 2.15}, "bonded_neighbours_Å": {"Ge11": "Cl159 2.15, Ge23 2.45, Ge27 2.45, Ge12 2.52", "Cl159": "Ge11 2.15"}, "loewdin_charges_e": {"Ge11": 0.32, "Cl159": -0.19, "mean of all atoms": 0.03}, "gap_eV": {"r²SCAN+rVV10": 1.75, "HSE06-D3(BJ)": 2.15}, "band_edges_from_the_vacuum_eV": {"r²SCAN+rVV10": {"highest_filled": -6.6, "lowest_empty": -4.85}, "HSE06-D3(BJ)": {"highest_filled": -6.86, "lowest_empty": -4.71}}, "dipole_e_Å": -2.05}, {"state": "the arriving gas", "is": "a molecule of Ge₂H₆", "lengths_Å": {"Ge161–Ge162": 2.4}, "stiff_vibrations_per_cm": [2136, 2141, 2145, 2146, 2155, 2156], "bonded_neighbours_Å": {"Ge161": "H168 1.52, H167 1.52, H166 1.52, Ge162 2.40", "Ge162": "H164 1.52, H165 1.52, H163 1.52, Ge161 2.40"}, "loewdin_charges_e": {"Ge161": 0.28, "Ge162": 0.28, "mean of all atoms": 0.04}, "homo_lumo_gap_eV": {"r²SCAN+rVV10": 6.99, "HSE06-D3(BJ)": 7.16}}, {"state": "the adsorbed complex", "is": "a minimum off the path, the lowest that was found with the gas whole, which may lie at another site", "energy_eV": -0.24, "lengths_Å": {"Ge161–Ge162": 2.4, "Ge162–Cl157": 3.69, "Ge161–Cl159": 3.7}, "stiff_vibrations_per_cm": [2128, 2134, 2139, 2143, 2151, 2157], "bonded_neighbours_Å": {"Cl157": "Ge15 2.15", "Cl159": "Ge11 2.15", "Ge161": "H166 1.52, H168 1.52, H167 1.53, Ge162 2.40", "Ge162": "H165 1.52, H163 1.53, H164 1.53, Ge161 2.40"}, "loewdin_charges_e": {"Cl157": -0.19, "Cl159": -0.19, "Ge161": 0.26, "Ge162": 0.26, "mean of all atoms": 0.03}, "gap_eV": {"r²SCAN+rVV10": 1.75, "HSE06-D3(BJ)": 2.15}, "dipole_e_Å": -2.07}, {"state": "the path's start", "is": "a minimum", "energy_eV": 0.73, "lengths_Å": {"Ge161–Ge11": 3.12, "Ge162–Cl159": 3.9, "Ge161–Ge162": 2.41, "Ge11–Cl159": 3.4}, "other_bonds_since_the_reactants": "Ge11–H167 and Ge27–Cl159 formed"}, {"state": "the saddle", "is": "a saddle", "energy_eV": 1.7, "lengths_Å": {"Ge161–Ge11": 2.91, "Ge162–Cl159": 2.51, "Ge161–Ge162": 2.69, "Ge11–Cl159": 3.57}, "angles_deg": {"Ge162–Ge161–Ge11": 120, "Cl159–Ge11–Ge161": 58, "Ge161–Ge162–Cl159": 75, "Ge11–Cl159–Ge162": 105}, "imaginary_wavenumber_per_cm": 200, "stiff_vibrations_per_cm": [1477, 2005, 2037, 2071, 2128, 2138], "bonded_neighbours_Å": {"Ge11": "H167 1.70, Ge27 2.44, Ge23 2.45, Ge12 2.51, Ge161 2.91", "Cl159": "Ge162 2.51", "Ge161": "H168 1.55, H166 1.55, H167 1.69, Ge162 2.69, Ge11 2.91", "Ge162": "H165 1.52, H163 1.53, H164 1.54, Cl159 2.51, Ge161 2.69"}, "loewdin_charges_e": {"Ge11": 0.19, "Cl159": -0.4, "Ge161": 0.29, "Ge162": 0.49, "mean of all atoms": 0.03}, "gap_eV": {"r²SCAN+rVV10": 1.72, "HSE06-D3(BJ)": 2.13}, "dipole_e_Å": -1.61, "other_bonds_since_the_reactants": "Ge11–H167 formed"}, {"state": "the path's end", "is": "a minimum", "energy_eV": -0.55, "lengths_Å": {"Ge161–Ge11": 2.43, "Ge162–Cl159": 2.19, "Ge161–Ge162": 4.05, "Ge11–Cl159": 3.71}, "stiff_vibrations_per_cm": [2147, 2171, 2177, 2179, 2204, 2221], "bonded_neighbours_Å": {"Ge11": "Ge161 2.43, Ge23 2.45, Ge27 2.46, Ge12 2.51", "Cl159": "Ge162 2.19", "Ge161": "H167 1.52, H168 1.52, H166 1.52, Ge11 2.43", "Ge162": "H165 1.51, H164 1.51, H163 1.52, Cl159 2.19"}, "loewdin_charges_e": {"Ge11": 0.02, "Cl159": -0.28, "Ge161": 0.32, "Ge162": 0.62, "mean of all atoms": 0.03}, "gap_eV": {"r²SCAN+rVV10": 1.75, "HSE06-D3(BJ)": 2.15}, "dipole_e_Å": -1.45}, {"state": "the surface after the step", "is": "a minimum", "lengths_Å": {"Ge161–Ge11": 2.43}, "stiff_vibrations_per_cm": [2158, 2184, 2189], "bonded_neighbours_Å": {"Ge11": "Ge161 2.43, Ge23 2.46, Ge27 2.46, Ge12 2.51", "Ge161": "H167 1.52, H168 1.52, H166 1.52, Ge11 2.43"}, "loewdin_charges_e": {"Ge11": 0.01, "Ge161": 0.33, "mean of all atoms": 0.03}, "gap_eV": {"r²SCAN+rVV10": 1.75, "HSE06-D3(BJ)": 2.15}, "band_edges_from_the_vacuum_eV": {"r²SCAN+rVV10": {"highest_filled": -6.44, "lowest_empty": -4.69}, "HSE06-D3(BJ)": {"highest_filled": -6.69, "lowest_empty": -4.54}}, "dipole_e_Å": -1.81}, {"state": "the leaving gas", "is": "a molecule of GeH₃Cl", "lengths_Å": {"Ge162–Cl159": 2.15}, "stiff_vibrations_per_cm": [2168, 2183, 2184], "bonded_neighbours_Å": {"Cl159": "Ge162 2.15", "Ge162": "H164 1.52, H163 1.52, H165 1.52, Cl159 2.15"}, "loewdin_charges_e": {"Cl159": -0.29, "Ge162": 0.65, "mean of all atoms": 0.05}, "homo_lumo_gap_eV": {"r²SCAN+rVV10": 6.65, "HSE06-D3(BJ)": 7.32}}]}, "structures": {"about": "Positions in Å of the reacting groups and the atoms that hold them, with the vacuum along +z. The slab is periodic in its plane, so two bonded atoms may be printed a cell apart. The minima and saddles are r²SCAN+rVV10's.", "the path's start": "Ge11 8.88 7.96 15.22; Ge12 11.39 8.00 15.26; Ge23 8.12 5.99 14.00; Ge27 7.77 10.02 14.54; Cl159 6.20 9.75 16.31; Ge161 8.66 7.91 18.33; Ge162 6.61 7.64 19.57; H163 5.92 6.39 19.07; H164 7.10 7.46 21.00; H165 5.77 8.89 19.43; H166 9.73 6.85 18.55; H167 8.21 7.55 16.78; H168 9.25 9.30 18.20", "the saddle": "Ge11 8.84 7.96 15.30; Ge12 11.35 7.97 15.28; Ge23 8.11 5.99 14.04; Ge27 8.07 10.00 14.19; Cl159 6.05 9.82 16.55; Ge161 8.46 8.48 18.14; Ge162 6.13 9.47 19.04; H163 5.83 8.11 19.66; H164 7.07 10.33 19.89; H165 4.81 10.24 18.93; H166 9.49 7.42 18.63; H167 7.97 7.69 16.73; H168 9.36 9.56 17.49", "the path's end": "Ge11 8.77 7.96 15.47; Ge12 11.27 8.00 15.28; Ge23 8.12 6.04 14.08; Ge27 8.12 9.96 14.20; Cl159 6.00 9.95 16.93; Ge161 8.43 7.65 17.85; Ge162 5.60 10.28 19.06; H163 6.48 9.26 19.76; H164 6.02 11.71 19.33; H165 4.12 10.02 19.26; H166 9.43 6.58 18.26; H167 7.00 7.20 18.12; H168 8.74 8.98 18.53"}, "notes_on_the_results": {"doubts": ["The path's start lies 0.97 eV above the adsorbed complex. No path up to it was converged, so a higher saddle may lie there. Or a much easier way may start from that complex.", "At the path's start Ge11–Cl159 parted already. No saddle was located for that, and one may lie higher."]}, "run_times": ["relaxations with the learned potential PET-MAD and D3(BJ) (160 atoms): 22 s on 8 vCPUs (AMD EPYC).", "search for the step's paths with the learned potential PET-MAD and D3(BJ) (168 atoms): 5,596 s on 16 vCPUs (Intel Xeon).", "r²SCAN+rVV10 relaxation in our DFT code, with the learned potential PET-MAD choosing the steps, 3 runs (160 to 168 atoms): 155 to 183 s each on 16 vCPUs (AMD EPYC).", "r²SCAN+rVV10 single point in our DFT code, with a search for lower electronic states, 6 runs (160 to 168 atoms): 288 to 551 s each on 16 vCPUs (AMD EPYC, Intel Xeon).", "r²SCAN+rVV10 relaxation of a molecule in our DFT code, with the learned potential PET-MAD choosing the steps, 2 runs (5 to 8 atoms): 21 to 46 s each on 8 vCPUs (AMD EPYC, Intel Xeon).", "r²SCAN+rVV10 single point of a molecule in our DFT code, with a search for lower electronic states, 2 runs (5 to 8 atoms): 20 to 36 s each on 8 vCPUs (AMD EPYC, Intel Xeon).", "r²SCAN+rVV10 search for saddles and their ends in our DFT code, with the learned potential PET-MAD choosing the steps (168 atoms): 1,559 s on 16 vCPUs (AMD EPYC).", "rev-vdW-DF2 single point of a molecule in our DFT code, with a search for lower electronic states, 2 runs (5 to 8 atoms): 14 to 22 s each on 8 vCPUs (AMD EPYC, Intel Xeon).", "RPBE single point of a molecule in our DFT code, with a search for lower electronic states, 2 runs (5 to 8 atoms): 6 to 15 s each on 8 vCPUs (AMD EPYC, Intel Xeon).", "HSE06-D3(BJ) single point of a molecule in our DFT code, with a search for lower electronic states, 2 runs (5 to 8 atoms): 18 to 26 s each on 8 vCPUs (AMD EPYC, Intel Xeon).", "ωB97M-V single point of a molecule in our DFT code, with a search for lower electronic states, 2 runs (5 to 8 atoms): 39 to 110 s each on 8 vCPUs (AMD EPYC, Intel Xeon).", "rev-vdW-DF2 single point in our DFT code, with a search for lower electronic states (160 atoms): 282 s on 16 vCPUs (AMD EPYC).", "RPBE single point in our DFT code, with a search for lower electronic states (160 atoms): 252 s on 16 vCPUs (AMD EPYC).", "HSE06-D3(BJ) single point in our DFT code, with a search for lower electronic states (160 atoms): 41 s on one H200.", "ωB97M-V single point in our DFT code, with a search for lower electronic states (160 atoms): 140 s on one H200.", "rev-vdW-DF2 single points on 4 structures in our DFT code, with a search for lower electronic states (168 atoms): 1,270 s on 16 vCPUs (Intel Xeon).", "RPBE single points on 4 structures in our DFT code, with a search for lower electronic states (168 atoms): 954 s on 16 vCPUs (AMD EPYC).", "HSE06-D3(BJ) single points on 4 structures in our DFT code, with a search for lower electronic states (168 atoms): 4,556 s on 32 vCPUs (AMD EPYC).", "ωB97M-V single points on 4 structures in our DFT code, with a search for lower electronic states (168 atoms): 560 s on one H100.", "r²SCAN+rVV10 force constants by finite differences in our DFT code, 5 runs (160 to 168 atoms): 1,117 to 12,357 s each on 16 vCPUs (AMD EPYC, Intel Xeon).", "r²SCAN+rVV10 force constants by finite differences in our DFT code, 2 runs (5 to 8 atoms): 106 to 172 s each on 8 vCPUs (AMD EPYC, Intel Xeon)."]}